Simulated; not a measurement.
{"formula": "CoRhAs", "space_group": "Pnma", "property": "magnetic ground state among collinear orders", "method": {"name": "r²SCAN", "program": "dft", "known_error": "On metals of V to Ni other than oxides and halides in our tests, it told rightly whether a magnet has a net moment or is an antiferromagnet in 82 of 96, made strong magnets' net moments 14% too large on average, and gave moments to 13 of 22 that have no magnetic order. Its competing phases and elements may have used one too. Put on one zero, their energies agreed within 0.13 meV per atom in nine of ten, but about one magnetic run in fifty ended in another state."}, "notes": ["The moments are spins alone, and a site's is that within a sphere whose radius is about 0.4 of its atom's shortest bond.", "Moments that are too large can reverse the polarisation's sign, as they do in iron.", "A real form can lie above another if it is made at high pressure or temperature. DFT can also misrank two forms, as r²SCAN puts rutile above anatase, and hcp Co above bcc.", "r²SCAN puts the magnetic metals Cr, Fe and Co too low in energy beside many of their compounds, so one that has been made can seem unstable, most of all where that element is among its competing phases.", "In our tests r²SCAN made most magnetic metals' net moments too large, a few by over half. A weak moment can be several times too large, and even a large one may not be real."], "caution": "Some of these results are doubtful; see the notes after them.", "values": {"magnetic_order": "ferromagnetic", "kind_of_order_is_decided_in_this_method": true, "net_moment_μB_per_formula_unit": 0.83, "magnetisation_T": 0.25, "site_moments_μB": {"Co": 0.85, "Rh": 0.06}, "spin_polarisation_at_fermi_level_percent": -48, "list_of_orders": [{"order": "parallel spins", "energy_meV_per_magnetic_atom": 0}, {"order": "spins opposed in none of the Co–Co pairs at 2.65 Å and half at 3.98 Å", "energy_meV_per_magnetic_atom": 8.6}, {"order": "spins opposed in none of the Co–Co pairs at 2.65 Å and all at 3.98 Å", "energy_meV_per_magnetic_atom": 17.3}, {"order": "spins opposed in 1/4 of the Co–Co pairs at 2.65 Å and half at 3.98 Å", "energy_meV_per_magnetic_atom": 22}, {"order": "spins opposed in all of the Co–Co pairs at 2.65 Å and none at 3.98 Å (0.6 μB on Co)", "energy_meV_per_magnetic_atom": 72}]}, "structure": {"cell": {"a": 5.992, "b": 3.74, "c": 6.924}, "sites": [["Co", "4c", 0.1396, 0.25, 0.0605], ["Rh", "4c", 0.036, 0.25, 0.6674], ["As", "4c", 0.2634, 0.25, 0.3731]], "relaxed_in": "r²SCAN", "starting_structure": "a measured one from the Crystallography Open Database"}, "ground_state": {"method": "r²SCAN", "program": "dft", "energy_above_hull_meV_per_atom": 115}, "notes_on_the_results": {"notes": ["By their coarse meshes of k-points, the list's energies can be several meV off.", "The polarisation is averaged over about 0.1 eV, and is negative since it favours the minority spin.", "Another structure of this formula, one built by analogy with a form of NiRhAs, in space group P4/nmm, lies 6 meV per atom below the crystal.", "This is the lowest state found from 14 collinear starts. The list's distances and energies, per Co, are from rougher runs with fewer k-points, on the structure relaxed from parallel spins. With the two compared states relaxed and with the full k-points, the best other state lies 7.2 meV per Co higher. The list leaves out further states, from +40 up."]}}